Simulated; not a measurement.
{"material": "YNi₅ on AlGaN₂(0001)", "family": "contacts to nitride semiconductors", "design": {"semiconductor": "AlGaN2", "face": "(0001)", "contact": "YNi5"}, "name": "YNi₅ on AlGaN₂(0001)", "semiconductor": "AlGaN2", "semiconductor_face": "(0001)", "contact": "YNi5", "contact_structure": "relaxed from COD 1537724", "contact_space_group": "P6/mmm", "spin": "parallel moments", "terminating_element": null, "segregated_element": null, "method": "Periodic cells of alternating semiconductor and contact, each with two interfaces and its own orientation of the contact, which takes the strain. The learned potential PET-MAD chose each cell's endings and arrangement. Our DFT code then relaxed all but the semiconductor's middle in r²SCAN (PAW, 480 eV). A barrier joins r²SCAN's Fermi level to the bulk's HSE06 band edges through the electrostatic potential in that middle, with spin–orbit coupling in the valence edge. It is the named face's, and the interface energy is the mean of that face's and the opposite one's. The interface energy is against the bulk semiconductor and the strained contact, whose strain energy is the learned potential's, at the chemical potentials given, which are in the middle of any range that is left free, and against the pure element for any added atoms. That with no reservoir has each cell at the potentials that favour it least, of those that the two crystals allow with the difference between the two mixed elements held as given. A relaxation has settled once its forces are under 0.12 eV/Å and the next step promises under 0.03 eV, or once they are under 0.35 eV/Å and two steps have gained under 0.03 eV.", "check_against_measurements": {"summary": "This method failed its comparison with measurements on such contacts. Against published electron barriers of 13 contacts on GaN and AlN, it was 1.16 eV off (root mean square), though studies of n-type and p-type layers differ by more than that among themselves. Within one study, the difference between two contacts was 1.00 eV off, which is worse than the 0.42 eV of predicting none. AlGaN₂, BN, most compounds and interface energies are unchecked. That comparison came before the search was made to favour stoichiometric faces, and a rerun of most of its cases was still worse than predicting none. The calculated gaps of GaN and AlN are 3.15 and 5.61 eV, against a measured 3.43 (Liu et al., MRS Proceedings) and 6.02 (Physical Review B 82, 075208, 2010). So these values are this method's, and aren't known to be a real contact's.", "properties": {}}, "notes": ["with one cell, the barrier is that of the arrangement found, and another search could give a different one", "across this face the ordered alloy is a stack of pure planes, and each face is tried with only three of its four endings, so which parent compound's layer the contact meets, and a surplus of up to a plane, needn't be a preference", "on this polar face the barrier is rough, as the potential's slope in the semiconductor's middle is followed in a straight line to the face", "every interface is clean and at 0 K; the search lets the outer 3 to 4 Å of each crystal mix, which for a reactive metal can take up most or all of the contact, as that may be only 11 Å thick", "the search is short and can miss the lowest arrangement, and the barriers have no image lowering or band bending", "the k-mesh is shifted to leave out the zone's centre, so states at a band's very edge aren't sampled; a negative barrier means that the Fermi level lies in the band, and its size is rough", "VASP supplied the band edges' small steps from the k-mesh to the true extrema, and the spin–orbit shift", "the two mixed elements' chemical potentials differ as the energies of formation of AlN and GaN do, or as nearly as the contact allows", "in choosing the cells, any more or less N than a stoichiometric face has was priced at whichever end of the semiconductor's range of chemical potentials favours it least", "the learned potential has no spin; in r²SCAN the moments were set parallel and no other order was tried, though the real crystal may be antiferromagnetic or nonmagnetic", "AlGaN₂ is an ordered crystal, which stands for the alloy with equal parts", "the search could add or remove outer atoms, so the element that meets the contact needn't be the one that usually ends this face"], "electron_barrier_eV": 2.22, "hole_barrier_eV": 1.96, "hse06_band_gap_eV": 4.18, "interface_energy_J_per_m2": 1.24, "interface_energy_with_no_reservoir_J_per_m2": 1.88, "values_are": "means over the cells", "cells_without_a_result": 0, "barrier_standard_error_eV": 0.27, "barrier_standard_error_is": "from the 0.27 eV by which such a contact's cells usually scatter", "chemical_potentials_against_the_elements_eV": {"Al": -2.6, "Ga": -0.65, "N": -0.65, "Y": -0.9, "Ni": -0.18}, "cells": [{"contact_face": "(0001)", "contact_strains_percent": [-0.8, -0.8], "area_angstrom2": 60.0, "formula": "Al28Ga35N64Ni47Y14", "electron_barrier_eV": 2.22, "hole_barrier_eV": 1.96, "interface_energy_J_per_m2": 1.24, "rough_electron_barrier_at_the_opposite_face_eV": 1.18, "k_mesh": [4, 4, 1], "largest_force_eV_per_angstrom": 0.094, "relaxation_settled": true, "thickest_mixed_layer_angstrom": 1.2, "contact_atoms": 61, "contact_atoms_over_3.6_angstrom_from_the_semiconductors": 41, "structure_from_the_learned_potential": {"lattice_angstrom": [[-1.573, 8.172, 0.0], [-6.291, -5.448, 0.0], [-2.563, 1.069, 37.447]], "species": ["Ni", "Ni", "Ni", "Ni", "Ni", "Ni", "Ni", "Ni", "Ni", "N", "Y", "Y", "Y", "Ni", "Ni", "Ni", "Ni", "Y", "N", "N", "N", "N", "N", "N", "N", "Ga", "Ga", "Ga", "Ga", "Ga", "Ga", "Ga", "N", "N", "N", "N", "N", "N", "N", "Al", "Al", "Al", "Al", "Al", "Al", "Al", "N", "N", "N", "N", "N", "N", "N", "Ga", "Ga", "Ga", "Ga", "Ga", "Ga", "Ga", "N", "N", "N", "N", "N", "N", "N", "Al", "Al", "Al", "Al", "Al", "Al", "Al", "N", "N", "N", "N", "N", "N", "N", "Ga", "Ga", "Ga", "Ga", "Ga", "Ga", "Ga", "N", "N", "N", "N", "N", "N", "N", "Al", "Al", "Al", "Al", "Al", "Al", "Al", "N", "N", "N", "N", "N", "N", "N", "Ga", "Ga", "Ga", "Ga", "Ga", "Ga", "Ga", "Al", "N", "N", "N", "N", "N", "N", "N", "Al", "Al", "Al", "Al", "Al", "Al", "Ga", "N", "N", "Ga", "N", "N", "N", "N", "Ga", "Ga", "Ga", "Ga", "Ga", "N", "Y", "Ni", "Ni", "Ni", "Ni", "Y", "Y", "Y", "Ni", "Ni", "Ni", "Ni", "Ni", "Ni", "Ni", "Ni", "Ni", "Y", "Ni", "Ni", "Y", "Ni", "Ni", "Y", "Ni", "Ni", "Ni", "Ni", "Ni", "Ni", "Ni", "Ni", "Ni", "Ni", "Ni", "Y", "Ni", "Ni", "Y", "Ni", "Ni", "Y", "Ni", "Ni"], "cartesian_positions_angstrom": [[-6.658, -2.755, -14.669], [-2.013, 4.583, -14.613], [-5.083, 1.856, -14.603], [-3.546, 0.041, -14.589], [-5.869, -0.373, -14.581], [-4.356, 4.112, -14.557], [-3.616, 6.385, -14.516], [-1.192, 0.442, -14.498], [-6.693, 3.566, -14.505], [-6.886, -1.341, -13.404], [-4.676, -2.44, -12.811], [-2.183, 2.62, -12.681], [-1.465, 6.265, -12.471], [-2.378, -0.388, -12.536], [-5.262, 3.173, -12.541], [-3.682, 5.067, -12.505], [-6.282, -4.8, -12.434], [-4.714, 0.733, -12.087], [-3.094, 5.437, -10.639], [-4.711, 2.67, -10.615], [-1.579, 8.155, -10.588], [-3.159, -0.004, -10.572], [-6.286, 0.042, -10.555], [-4.73, -2.708, -10.507], [-1.585, 2.719, -10.48], [-4.708, 4.534, -9.945], [-1.587, -0.918, -9.892], [-6.295, -3.631, -9.886], [-1.551, 4.515, -9.854], [-6.313, 1.869, -9.801], [-3.109, 1.823, -9.783], [-4.731, -0.962, -9.771], [-4.705, 4.531, -7.95], [-1.578, -0.913, -7.93], [-1.566, 4.55, -7.906], [-6.292, -3.642, -7.908], [-6.294, 1.828, -7.883], [-3.154, 1.81, -7.873], [-4.721, -0.904, -7.866], [-3.149, 5.444, -7.331], [-4.712, -2.747, -7.329], [-1.56, 2.727, -7.316], [-0.015, 0.006, -7.311], [-4.719, 2.738, -7.304], [-6.298, 0.008, -7.297], [-3.139, -0.008, -7.296], [-4.716, -2.729, -5.441], [-6.293, 0.003, -5.423], [-3.143, -0.002, -5.423], [-4.719, 2.728, -5.427], [-0.006, -0.002, -5.431], [-1.572, 2.727, -5.434], [-3.149, 5.448, -5.443], [-6.291, -3.631, -4.758], [-1.577, 4.542, -4.756], [-4.719, -0.912, -4.757], [-6.293, 1.82, -4.754], [-1.573, -0.912, -4.753], [-3.144, 1.818, -4.756], [-4.718, 4.544, -4.755], [-6.291, -3.632, -2.798], [-1.573, 4.54, -2.798], [-4.718, -0.908, -2.798], [-6.291, 1.816, -2.798], [-1.573, -0.908, -2.798], [-3.145, 1.816, -2.798], [-4.718, 4.54, -2.798], [-4.718, -2.724, -2.226], [-6.291, 0.0, -2.226], [-3.145, 0.0, -2.226], [-4.718, 2.724, -2.226], [0.0, 0.0, -2.226], [-1.573, 2.724, -2.226], [-3.145, 5.448, -2.226], [-4.718, -2.724, -0.334], [-6.291, 0.0, -0.334], [-3.145, 0.0, -0.334], [-4.718, 2.724, -0.334], [0.0, 0.0, -0.334], [-1.573, 2.724, -0.334], [-3.145, 5.448, -0.334], [-6.291, -3.632, 0.334], [-1.573, 4.54, 0.334], [-4.718, -0.908, 0.334], [-6.291, 1.816, 0.334], [-1.573, -0.908, 0.334], [-3.145, 1.816, 0.334], [-4.718, 4.54, 0.334], [-6.291, -3.632, 2.3], [-1.573, 4.54, 2.3], [-4.718, -0.908, 2.3], [-6.291, 1.816, 2.3], [-1.573, -0.908, 2.3], [-3.145, 1.816, 2.3], [-4.718, 4.54, 2.3], [-4.718, -2.724, 2.872], [-6.291, 0.0, 2.872], [-3.145, 0.0, 2.872], [-4.718, 2.724, 2.872], [0.0, 0.0, 2.872], [-1.573, 2.724, 2.872], [-3.145, 5.448, 2.872], [-4.736, -2.703, 4.761], [-6.3, -0.023, 4.762], [-3.153, -0.015, 4.788], [-4.72, 2.721, 4.919], [-0.011, 0.017, 4.763], [-1.564, 2.725, 4.79], [-3.118, 5.457, 4.764], [-6.278, -3.628, 5.448], [-1.568, 4.536, 5.46], [-4.74, -0.903, 5.455], [-6.371, 1.763, 5.386], [-1.563, -0.905, 5.424], [-3.091, 1.782, 5.346], [-4.718, 4.636, 5.366], [-4.753, 2.748, 7.328], [-4.716, 4.572, 7.342], [-6.308, 1.789, 7.378], [-1.555, -0.908, 7.366], [-6.292, -3.628, 7.4], [-4.722, -0.918, 7.411], [-1.549, 4.548, 7.426], [-3.167, 1.822, 7.614], [-3.142, 5.454, 7.952], [-7.854, 2.73, 7.979], [-6.264, -0.001, 8.059], [-4.714, -2.741, 8.0], [-1.498, 2.771, 8.045], [-3.13, -0.113, 7.987], [-3.374, 1.844, 9.802], [-3.193, 5.509, 9.791], [-7.808, 2.748, 9.82], [-1.654, 4.703, 10.605], [-4.712, -2.77, 9.846], [-6.238, -0.009, 9.969], [-3.134, -0.035, 9.893], [-1.656, 2.762, 9.964], [-1.464, -0.887, 10.619], [-6.231, -3.655, 10.695], [-4.655, -1.006, 10.744], [-4.692, 4.753, 10.791], [-6.422, 1.772, 10.808], [-4.643, 2.699, 10.929], [-2.447, 2.564, 12.37], [-1.418, 7.103, 12.899], [-4.162, -2.257, 12.885], [-3.066, 5.176, 12.85], [-6.372, -3.894, 13.051], [-6.46, -0.806, 13.336], [-5.428, 3.198, 13.316], [-2.362, -0.395, 13.6], [-2.921, 3.81, 14.904], [-3.769, 1.567, 14.962], [-1.396, 2.029, 15.004], [-2.179, 6.07, 15.001], [-2.958, -2.641, 14.963], [-5.319, -2.993, 14.988], [0.126, 0.182, 15.026], [-6.118, 1.148, 15.058], [-4.521, -0.734, 15.117], [-6.883, -1.182, 17.042], [-4.241, -2.137, 16.981], [-6.364, -3.899, 16.97], [-2.179, -0.272, 17.118], [-7.448, 1.533, 16.988], [-3.229, 5.154, 16.965], [-5.336, 3.355, 17.055], [-2.732, 2.478, 16.939], [-4.791, 0.672, 16.979], [-1.398, 1.999, 18.922], [-4.536, -0.726, 18.937], [-5.328, -2.995, 18.943], [-2.968, -2.55, 18.955], [-6.113, -5.262, 18.944], [-2.176, 6.077, 18.946], [-6.106, 1.09, 18.948], [-2.963, 3.802, 18.95], [-3.75, 1.543, 18.944], [-6.908, -1.173, 20.88], [-4.316, -2.069, 20.918], [-6.397, -3.878, 20.897], [-2.172, -0.302, 20.947], [-7.402, 1.561, 20.904], [-3.228, 5.179, 20.877], [-5.315, 3.361, 20.908], [-2.683, 2.373, 20.92], [-4.768, 0.625, 20.917]]}, "structure_relaxed_in_r2scan": {"lattice_angstrom": [[-1.573, 8.172, 0.0], [-6.291, -5.448, 0.0], [-2.546, 1.172, 37.44]], "species": ["Ni", "Ni", "Ni", "Ni", "Ni", "Ni", "Ni", "Ni", "Ni", "N", "Y", "Y", "Y", "Ni", "Ni", "Ni", "Ni", "Y", "N", "N", "N", "N", "N", "N", "N", "Ga", "Ga", "Ga", "Ga", "Ga", "Ga", "Ga", "N", "N", "N", "N", "N", "N", "N", "Al", "Al", "Al", "Al", "Al", "Al", "Al", "N", "N", "N", "N", "N", "N", "N", "Ga", "Ga", "Ga", "Ga", "Ga", "Ga", "Ga", "N", "N", "N", "N", "N", "N", "N", "Al", "Al", "Al", "Al", "Al", "Al", "Al", "N", "N", "N", "N", "N", "N", "N", "Ga", "Ga", "Ga", "Ga", "Ga", "Ga", "Ga", "N", "N", "N", "N", "N", "N", "N", "Al", "Al", "Al", "Al", "Al", "Al", "Al", "N", "N", "N", "N", "N", "N", "N", "Ga", "Ga", "Ga", "Ga", "Ga", "Ga", "Ga", "Al", "N", "N", "N", "N", "N", "N", "N", "Al", "Al", "Al", "Al", "Al", "Al", "Ga", "N", "N", "Ga", "N", "N", "N", "N", "Ga", "Ga", "Ga", "Ga", "Ga", "N", "Y", "Ni", "Ni", "Ni", "Ni", "Y", "Y", "Y", "Ni", "Ni", "Ni", "Ni", "Ni", "Ni", "Ni", "Ni", "Ni", "Y", "Ni", "Ni", "Y", "Ni", "Ni", "Y", "Ni", "Ni", "Ni", "Ni", "Ni", "Ni", "Ni", "Ni", "Ni", "Ni", "Ni", "Y", "Ni", "Ni", "Y", "Ni", "Ni", "Y", "Ni", "Ni"], "cartesian_positions_angstrom": [[-6.648, -2.788, -14.661], [-2.005, 4.562, -14.609], [-5.078, 1.824, -14.618], [-3.538, 0.002, -14.6], [-5.858, -0.408, -14.591], [-4.345, 4.077, -14.538], [-3.608, 6.349, -14.522], [-1.185, 0.405, -14.503], [-6.689, 3.53, -14.504], [-6.852, -1.345, -13.372], [-4.663, -2.472, -12.822], [-2.156, 2.627, -12.672], [-1.429, 6.265, -12.515], [-2.369, -0.394, -12.536], [-5.22, 3.134, -12.53], [-3.635, 5.074, -12.482], [-6.302, -4.807, -12.434], [-4.703, 0.7, -12.128], [-3.098, 5.437, -10.609], [-4.714, 2.673, -10.591], [-1.578, 8.161, -10.57], [-3.156, 0.001, -10.558], [-6.283, 0.046, -10.543], [-4.722, -2.704, -10.503], [-1.586, 2.724, -10.463], [-4.703, 4.53, -9.946], [-1.587, -0.911, -9.9], [-6.291, -3.632, -9.896], [-1.548, 4.526, -9.855], [-6.308, 1.868, -9.807], [-3.119, 1.823, -9.784], [-4.729, -0.952, -9.776], [-4.707, 4.532, -7.938], [-1.578, -0.911, -7.922], [-1.565, 4.551, -7.895], [-6.291, -3.639, -7.903], [-6.293, 1.828, -7.872], [-3.154, 1.812, -7.862], [-4.72, -0.902, -7.86], [-3.148, 5.446, -7.332], [-4.713, -2.745, -7.329], [-1.559, 2.728, -7.318], [-0.014, 0.007, -7.314], [-4.72, 2.739, -7.302], [-6.297, 0.009, -7.296], [-3.138, -0.007, -7.297], [-4.715, -2.728, -5.435], [-6.291, 0.003, -5.416], [-3.142, -0.002, -5.417], [-4.718, 2.728, -5.42], [-0.005, -0.001, -5.426], [-1.571, 2.726, -5.428], [-3.147, 5.448, -5.437], [-6.29, -3.631, -4.757], [-1.576, 4.541, -4.756], [-4.718, -0.912, -4.755], [-6.293, 1.82, -4.752], [-1.572, -0.912, -4.752], [-3.143, 1.818, -4.754], [-4.717, 4.544, -4.753], [-6.291, -3.632, -2.798], [-1.573, 4.54, -2.798], [-4.718, -0.908, -2.798], [-6.291, 1.816, -2.798], [-1.573, -0.908, -2.798], [-3.145, 1.816, -2.798], [-4.718, 4.54, -2.798], [-4.718, -2.724, -2.226], [-6.291, 0.0, -2.226], [-3.145, 0.0, -2.226], [-4.718, 2.724, -2.226], [0.0, 0.0, -2.226], [-1.573, 2.724, -2.226], [-3.145, 5.448, -2.226], [-4.718, -2.724, -0.334], [-6.291, 0.0, -0.334], [-3.145, 0.0, -0.334], [-4.718, 2.724, -0.334], [0.0, 0.0, -0.334], [-1.573, 2.724, -0.334], [-3.145, 5.448, -0.334], [-6.291, -3.632, 0.334], [-1.573, 4.54, 0.334], [-4.718, -0.908, 0.334], [-6.291, 1.816, 0.334], [-1.573, -0.908, 0.334], [-3.145, 1.816, 0.334], [-4.718, 4.54, 0.334], [-6.291, -3.632, 2.3], [-1.573, 4.54, 2.3], [-4.718, -0.908, 2.3], [-6.291, 1.816, 2.3], [-1.573, -0.908, 2.3], [-3.145, 1.816, 2.3], [-4.718, 4.54, 2.3], [-4.718, -2.724, 2.872], [-6.291, 0.0, 2.872], [-3.145, 0.0, 2.872], [-4.718, 2.724, 2.872], [0.0, 0.0, 2.872], [-1.573, 2.724, 2.872], [-3.145, 5.448, 2.872], [-4.726, -2.728, 4.762], [-6.294, -0.012, 4.764], [-3.153, 0.003, 4.763], [-4.717, 2.706, 4.762], [0.008, -0.002, 4.762], [-1.584, 2.717, 4.765], [-3.139, 5.433, 4.765], [-6.304, -3.631, 5.433], [-1.563, 4.523, 5.447], [-4.721, -0.912, 5.434], [-6.288, 1.8, 5.433], [-1.576, -0.91, 5.398], [-3.147, 1.813, 5.458], [-4.726, 4.523, 5.408], [-4.742, 2.723, 7.998], [-4.73, 4.512, 7.352], [-6.288, 1.788, 7.395], [-1.576, -0.916, 7.336], [-6.317, -3.633, 7.391], [-4.718, -0.922, 7.396], [-1.557, 4.514, 7.426], [-3.156, 1.805, 7.441], [-3.162, 5.441, 7.88], [-7.871, 2.711, 7.921], [-6.271, -0.016, 8.014], [-4.722, -2.752, 7.942], [-1.586, 2.702, 8.055], [-3.135, -0.035, 7.965], [-3.324, 1.662, 10.581], [-3.175, 5.472, 9.724], [-7.875, 2.727, 9.773], [-1.646, 4.643, 10.47], [-4.713, -2.798, 9.802], [-6.239, -0.023, 9.959], [-3.12, -0.096, 9.857], [-1.634, 2.707, 10.022], [-1.486, -0.955, 10.546], [-6.238, -3.688, 10.61], [-4.635, -1.058, 10.614], [-4.671, 4.603, 10.603], [-6.376, 1.849, 10.632], [-4.78, 2.739, 9.909], [-1.976, 2.886, 12.64], [-1.523, 7.353, 12.756], [-4.28, -2.234, 12.838], [-3.177, 5.353, 12.743], [-6.168, -3.871, 13.018], [-6.246, -0.249, 13.014], [-5.251, 3.214, 13.358], [-2.552, -0.169, 13.33], [-2.945, 3.901, 14.963], [-3.733, 1.629, 15.061], [-1.378, 2.025, 15.068], [-2.167, 6.177, 14.853], [-2.941, -2.502, 14.886], [-5.3, -2.917, 14.961], [0.165, 0.245, 14.973], [-6.08, 1.237, 15.118], [-4.523, -0.66, 15.063], [-6.872, -1.112, 16.934], [-4.22, -2.073, 16.947], [-6.294, -3.85, 16.957], [-2.169, -0.184, 17.034], [-7.478, 1.612, 16.958], [-3.203, 5.31, 16.918], [-5.289, 3.425, 17.043], [-2.674, 2.565, 16.96], [-4.781, 0.683, 16.987], [-1.365, 2.068, 18.91], [-4.508, -0.668, 18.927], [-5.298, -2.925, 18.928], [-2.942, -2.475, 18.932], [-6.083, -5.195, 18.938], [-2.153, 6.149, 18.928], [-6.086, 1.158, 18.927], [-2.936, 3.886, 18.923], [-3.724, 1.612, 18.935], [-6.89, -1.104, 20.85], [-4.294, -2.008, 20.917], [-6.36, -3.798, 20.899], [-2.148, -0.231, 20.918], [-7.377, 1.625, 20.892], [-3.214, 5.251, 20.867], [-5.284, 3.428, 20.896], [-2.651, 2.452, 20.91], [-4.751, 0.687, 20.905]]}}], "notes_on_the_results": {"notes": ["the search could add or remove atoms at the chemical potentials given, as if from a reservoir, and the interface energy includes what that gained; had the two crystals been their only source, with pure elements left over or the alloy's proportions shifted, the same cells would give 1.88 J/m², or less if those elements reacted in turn"]}, "run_times": ["structure search with the learned potential PET-MAD (188 atoms): 1,016 s on 16 vCPUs (AMD EPYC).", "r²SCAN relaxation in our DFT code (188 atoms): 1,393 s on 16 vCPUs (AMD EPYC).", "r²SCAN single point in our DFT code (188 atoms): 3,056 s on 60 vCPUs (Intel Xeon)."]}